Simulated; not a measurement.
{"what": "The least recoil energy that knocks O off a surface, as in sputtering and in the ion step of plasma atomic layer etching", "surface": "bare Ge(100), with buckled dimers (p(2×2)), then modified (added O: 4 in the cell, or 3.1 per nm²)", "kick": "It's given to the O atom, along the outward normal.", "series": "Other records change the material, its ending, the modifier, its coverage, the kicked atoms or the angle.", "method": "Born–Oppenheimer molecular dynamics in plane-wave PAW DFT, with r²SCAN in VASP, a cutoff of 400 eV and no dipole correction. It has a shifted 2×2 mesh, Gaussian smearing of 0.08 eV, whose free energy it follows, and the PAW files Ge, H and O.", "search": "The kicked atoms are given one common velocity, and the rest start still, at 0 K. Velocity Verlet moves them on VASP's forces, with no thermostat and a time step that keeps each move under about 0.1 Å. As bonds stretch, the electrons are solved again from spin-polarised starts, and a lower state is taken. A trial near the threshold then goes back to about where that state became the lower. The energy that it still gains is added to the outward motion of the kicked atoms and their ligands. A trial ends once the leading atom has turned back, or has come clear, with whatever it carries, by 2.5 Å more than the covalent radii's sum and at least 4 Å, or by 0.8 Å less once it's over the whole slab and pulled by under 0.2 eV/Å. One that does neither in 1.6 ps or 700 steps, or that nears the slab's next image, counts as not leaving. One that is clear counts as leaving if it has energy to spare. That is its kinetic energy along the normal, less the binding that remains and the numerical drift of the total energy, of which a hot molecule, or one with atoms that weren't kicked, is charged only its rise's share. The binding comes from the slab and the fragment calculated apart, each neutral and as it stands. Kicks are tried until one that takes it off and one that doesn't lie within 6%. That assumes that a stronger kick never does less, which can fail where the atom runs into others or can take them with it. Where that seemed likely, a weaker kick was tried too.", "limits": "This is one site and one direction, and counts only the first flight. What leaves is taken to be neutral, and the electrons stay in their lowest state that was found. Their total spin is free to change, which a real flight may be too quick for, and would then cost more. There are no vibrations, which would spread the threshold, and no spin–orbit coupling, which would lower it for a heavy open-shell atom. It isn't the ion energy at which sputtering begins, since an ion passes on only part of its energy, and that has to be turned outwards.", "check_against_measurements": "Three thresholds in r²SCAN were checked against electron-beam damage. A threshold's largest part is the energy to free an atom, which was checked by 24 elements' cohesive energies, without zero-point or spin–orbit terms. In r²SCAN those are a mean of 0.36 eV (6%) off, and the differences between elements 0.51 eV (25%), of which 94% have the right sign. The three thresholds meet the marks that were set beforehand, but those differences miss theirs, of 20%, so a comparison between elemental solids is rough. Its bonds to other elements weren't checked.", "slab": "Ge₅₆H₁₆O₄, over 128 Å². The slab was cut from the bulk crystal, with 7 atomic layers and an H-capped back. The lowest 2 layers and their H are held. Of the surface before its modification: The p(2×2) buckling stands in for the real face's closely related c(4×2). The modified layer is the lowest, in r²SCAN+rVV10 in our DFT code, of those that learned potentials proposed after 5,151 trial structures. A plasma leaves a layer that is less ordered, and often thicker. Its lattice is r²SCAN+rVV10's, from our DFT code. Its free atoms were relaxed in r²SCAN in VASP, to a largest force of 0.04 eV/Å.", "threshold_in_r²SCAN": {"eV": 7.76, "between_eV": [7.548, 7.963], "found": "as the middle of those two kicks, to within 2.7%", "the_O_leaves_just_above_it_as": "O", "ratio_to_the_frozen_removal_energy": 1.13}, "the_kicked_atoms": {"about": "In r²SCAN, before the kick. Bonds are judged by distance, up to 1.25 times the covalent radii's sum, but none is counted between a compound's cations, and only one for an H on a non-metal. Bader's charges scatter by about 0.1 e between like atoms, and divide a bond between the host's own atoms unreliably.", "kicked_mass_Da": 16.0, "depth_of_the_O_under_the_highest_atom_Å": 0.13, "bonds_to_the_rest_Å": {"O–Ge": [1.79, 1.82]}, "Bader_charges_e": {"the_kicked_O": -1.22, "mean_of_the_atoms_that_hold_it": {"Ge": 0.97}}, "the_slab's_gap_on_these_k_points_eV": 0.77}, "frozen_removal_energy": {"about": "The energy to take the kicked atoms far away with every atom frozen, theirs and the slab's, as single points on the r²SCAN structure. The slab and the free atoms are each neutral, and each the lowest that a few starting spins led to. The other methods start from r²SCAN's electronic states, and only rVV10 has long-range dispersion. Nothing relaxes, so it's more than a desorption energy.", "eV": {"r²SCAN": 6.87, "r²SCAN+rVV10": 6.91, "PBEsol": 7.24, "RPBE": 6.33, "HSE06": 6.66}, "the_methods": "agree that it costs energy", "spread_eV": 0.9, "spread_%_of_r²SCAN's": 13.1, "moments_in_r²SCAN_μB": {"free O": 2, "the slab that is left": 0.0}}, "trials_in_r²SCAN": [{"kick_eV": 7.548, "outcome": "the O turned back", "after_fs": 119, "steps_calculated": 76, "highest_rise_Å": 3.49, "gained_by_changes_of_spin_state_eV": 0.11, "drift_of_the_total_energy_%_of_the_kick": 1.3}, {"kick_eV": 7.963, "outcome": "O leaves", "after_fs": 86, "steps_calculated": 52, "highest_rise_Å": 4.06, "kinetic_energy_along_the_normal_eV": 0.49, "binding_that_remains_eV": 0.25, "spare_eV": 0.18, "gained_by_changes_of_spin_state_eV": 0.04, "drift_of_the_total_energy_%_of_the_kick": 0.7}, {"kick_eV": 9.917, "outcome": "O leaves", "after_fs": 51, "steps_calculated": 53, "highest_rise_Å": 3.82, "kinetic_energy_along_the_normal_eV": 2.77, "binding_that_remains_eV": 0.28, "spare_eV": 2.46, "gained_by_changes_of_spin_state_eV": 0.03, "drift_of_the_total_energy_%_of_the_kick": 0.2}], "the_slowest_flight_that_left": {"about": "In r²SCAN, after the kick of 7.963 eV. The rise, the kinetic energy and the pull are along the normal, for the centre of mass of the kicked atoms with any ligands that hung on them, less any that have broken away. Their moment is that within the PAW spheres, which hold only part of it.", "columns": ["fs", "rise_Å", "kinetic_energy_eV", "the_cell's_potential_energy_eV", "pull_back_eV_per_Å", "moment_μB"], "rows": [[5.55, 0.54, 7.46, 0.52, 2.06, 0.0], [11.51, 1.07, 5.73, 2.22, 4.17, 0.0], [17.35, 1.51, 3.79, 4.08, 4.44, 0.0], [26.32, 2.04, 2.19, 5.5, 2.19, 0.8], [37.54, 2.56, 1.47, 6.09, 1.18, 1.13], [50.85, 3.06, 0.95, 6.51, 0.8, 1.21], [66.34, 3.54, 0.66, 6.66, 0.43, 1.28], [86.48, 4.06, 0.49, 6.5, 0.17, 1.36]], "hardest_pull_eV_per_Å": 4.49, "at_a_rise_of_Å": 1.43, "as_O_comes_clear": {"angle_from_the_normal_deg": 35, "kinetic_energy_of_its_sideways_motion_eV": 0.25, "kinetic_energy_of_the_slab_eV": 0.77, "largest_move_of_an_atom_of_the_slab_Å": 0.46}}, "least_energy_of_a_particle_that_could_give_the_kick": {"about": "By the kinematics of one elastic head-on collision, from the r²SCAN threshold. They hold only for one direct hit from behind the atom, as by an electron that has crossed a thin foil, and aren't thresholds for a plasma's ions.", "an_ion_eV": {"He": 12.1, "Ne": 7.86, "Ar": 9.5, "Kr": 14.4, "Xe": 20.0}, "an_electron_keV": 53.7}, "tests_of_the_method": {"The frozen removal energy in r²SCAN on a Γ-centred 3×3 mesh": {"eV": 6.87, "difference_eV": 0.0, "difference_%": 0.0}}, "structure": {"about": "In Å, with atoms counted from 0.", "cell": [[11.313, 0.0, 0.0], [0.0, 11.313, 0.0], [0.0, 0.0, 24.5]], "symbols": ["Ge", "Ge", "Ge", "Ge", "Ge", "Ge", "Ge", "Ge", "Ge", "Ge", "Ge", "Ge", "Ge", "Ge", "Ge", "Ge", "H", "H", "H", "H", "H", "H", "H", "H", "H", "H", "H", "H", "H", "H", "H", "H", "Ge", "Ge", "Ge", "Ge", "Ge", "Ge", "Ge", "Ge", "Ge", "Ge", "Ge", "Ge", "Ge", "Ge", "Ge", "Ge", "Ge", "Ge", "Ge", "Ge", "Ge", "Ge", "Ge", "Ge", "Ge", "Ge", "Ge", "Ge", "Ge", "Ge", "Ge", "Ge", "Ge", "Ge", "Ge", "Ge", "Ge", "Ge", "Ge", "Ge", "O", "O", "O", "O"], "positions": [[8.485, 5.657, 2.938], [0.0, 8.485, 2.938], [8.485, 0.0, 2.938], [0.0, 2.828, 2.938], [2.828, 5.657, 2.938], [5.657, 8.485, 2.938], [2.828, 0.0, 2.938], [5.657, 2.828, 2.938], [9.899, 4.243, 4.352], [1.414, 7.071, 4.352], [9.899, 9.899, 4.352], [1.414, 1.414, 4.352], [4.243, 4.243, 4.352], [7.071, 7.071, 4.352], [4.243, 9.899, 4.352], [7.071, 1.414, 4.352], [7.63, 4.815, 2.007], [9.34, 6.498, 2.007], [0.842, 9.34, 2.007], [10.472, 7.63, 2.007], [7.648, 10.459, 2.0], [9.322, 0.855, 2.0], [10.459, 1.992, 2.0], [0.855, 3.665, 2.0], [1.992, 4.802, 2.0], [3.665, 6.511, 2.0], [4.802, 7.648, 2.0], [6.511, 9.322, 2.0], [1.974, 10.472, 2.007], [3.683, 0.842, 2.007], [4.815, 1.974, 2.007], [6.498, 3.683, 2.007], [0.008, 5.661, 5.772], [2.867, 8.46, 5.786], [11.324, -0.004, 5.773], [2.763, 2.883, 5.755], [5.652, 5.661, 5.778], [8.487, 8.492, 5.757], [5.652, 11.303, 5.762], [8.505, 2.798, 5.766], [1.387, 4.281, 7.267], [4.236, 7.035, 7.276], [1.458, 9.901, 7.17], [4.199, 1.454, 7.078], [7.071, 4.208, 7.141], [9.927, 7.107, 7.164], [7.071, 9.882, 7.194], [9.92, 1.395, 7.23], [2.813, 5.652, 8.756], [5.755, 8.405, 8.686], [2.807, 0.099, 8.564], [5.588, 2.816, 8.528], [8.506, 5.637, 8.515], [11.38, 8.501, 8.614], [8.477, -0.034, 8.637], [-0.025, 2.831, 8.69], [4.12, 4.051, 10.138], [7.234, 7.026, 10.13], [4.548, 10.227, 9.842], [7.008, 1.44, 9.95], [9.707, 4.123, 10.103], [1.53, 7.222, 10.207], [9.728, 9.698, 10.07], [1.567, 1.597, 10.117], [6.296, 4.874, 10.837], [8.947, 7.958, 11.729], [5.127, 0.014, 12.56], [7.925, 3.12, 11.672], [10.648, 6.283, 10.849], [2.531, 8.808, 12.302], [0.264, 11.008, 10.923], [2.861, 2.754, 12.038], [5.784, 11.423, 10.633], [4.039, 1.425, 12.433], [1.177, 10.022, 12.063], [3.967, -1.418, 11.551]], "held_atoms": [0, 1, 2, 3, 4, 5, 6, 7, 8, 9, 10, 11, 12, 13, 14, 15, 16, 17, 18, 19, 20, 21, 22, 23, 24, 25, 26, 27, 28, 29, 30, 31], "kicked_atoms": [73], "direction_of_the_kick": [0, 0, 1], "moves_of_over_0.2_Å_by_the_end_of_the_trial_at_7.963_eV": {"Ge 66": [-0.3, 0.24, 0.25], "Ge 71": [0.19, -0.18, 0.1], "O 72": [-0.1, 0.22, 0.16], "O 73": [0.27, -0.85, 4.06], "O 75": [0.03, 0.17, 0.21]}}, "run_times": ["r²SCAN relaxation in VASP (76 atoms): 479 s on 32 vCPUs (Intel Xeon).", "single point in VASP (r²SCAN), 6 runs (75 to 76 atoms): 100 to 493 s each on 32 vCPUs (AMD EPYC, Intel Xeon).", "single points of a free atom or molecule in VASP, in several spin states (r²SCAN) (1 atoms): 37 s on 16 vCPUs (AMD EPYC).", "a leg of a r²SCAN trajectory in VASP, 10 runs (76 atoms): 4,153 to 8,445 s each on 32 vCPUs (AMD EPYC).", "single points in VASP (r²SCAN, r²SCAN+rVV10, PBEsol, RPBE), 2 runs (75 to 76 atoms): 146 to 200 s each on 32 vCPUs (AMD EPYC).", "single points of a free atom or molecule in VASP, in several spin states (r²SCAN, r²SCAN+rVV10, PBEsol, RPBE) (1 atoms): 45 s on 16 vCPUs (AMD EPYC).", "r²SCAN single point in VASP, with Bader's charges by critic2 (76 atoms): 145 s on 32 vCPUs (AMD EPYC).", "single points in VASP (r²SCAN, HSE06), 2 runs (75 to 76 atoms): 833 to 851 s each on 32 vCPUs (AMD EPYC).", "single points of a free atom or molecule in VASP, in several spin states (r²SCAN, HSE06) (1 atoms): 55 s on 16 vCPUs (AMD EPYC)."]}